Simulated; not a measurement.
{"formula": "Bi2GeO5", "space_group": "Cmc2_1", "property": "quasiparticle band gap", "method": {"name": "G₀W₀ from r²SCAN, without phonons or spin–orbit coupling, but for the values that name the coupling", "program": "dft", "known_error": "In our tests on nine simple compounds of Tl, Pb or Bi, G₀W₀ from r²SCAN was 0.3 eV too wide on average with spin–orbit coupling."}, "notes": ["For the gap with spin–orbit coupling, each band edge is moved as the coupling moves it in r²SCAN.", "Excitons absorb light below this gap: by some tens of meV in a covalent semiconductor, by up to several tenths of an eV in an oxide, and by 1 to 4 eV where molecular ions or separate groups, such as NO₂⁻ or VO₄³⁻, hold them.", "The DFT code gives the quasiparticle levels, and our own scripts extrapolate them in plane waves and k-points and interpolate them onto a denser mesh of k-points.", "Coordinates of k are in the reciprocal axes of the conventional cell."], "caution": "The crystal's structure or ground state is in some doubt; see the notes after the results.", "values": {"band_gap_eV": 4.15, "gap_type": "indirect", "valence_top_at": "Γ", "conduction_bottom_at": "zone-boundary point k = (1, 0, 0)", "least_direct_gap_eV": 4.26, "least_direct_gap_at": "Γ", "numerical_error_eV": 0.08, "quasiparticle_weight_at_valence_top": 0.77, "quasiparticle_weight_at_conduction_bottom": 0.83, "gap_between_the_same_states_in_r²SCAN_eV": 3.01, "gap_between_the_same_states_with_bare_exchange_eV": 10.7, "band_gap_with_spin_orbit_eV": 3.89, "least_direct_gap_with_spin_orbit_eV": 4.05}, "measured": ["Measured on Bi2GeO5 (orthorhombic, Cmc21): optical gap 3.35 eV (powder, nanostructure, from absorption edge near 370 nm, nanosheet microflowers, UV-vis diffuse reflectance)."], "structure": {"cell": {"a": 15.722, "b": 5.52, "c": 5.402}, "sites": [["Bi", "8b", 0.1684, 0.2194, 0], ["Ge", "4a", 0, 0.3138, 0.4577], ["O", "4a", 0, 0.4164, 0.7717], ["O", "8b", 0.0959, 0.1682, 0.4064], ["O", "8b", 0.2481, 0.0147, 0.7235]], "relaxed_in": "r²SCAN", "starting_structure": "a calculated one from the Materials Project"}, "ground_state": {"method": "r²SCAN", "program": "dft", "energy_above_hull_meV_per_atom": 8, "band_gap_eV": 3.01, "band_gap_with_spin_orbit_eV": 2.74, "magnetic_order": "none"}, "notes_on_the_results": {"notes": ["On 24 k-points, with the screening and the empty bands cut off at 100 eV, G₀W₀'s gap is an unconverged 3.74 eV. Extrapolating the mesh, from 15 and 24 points, changes that by −0.01 eV. Extrapolating the basis, by runs with harder PAW files and cutoffs of up to 260 eV on a coarser mesh, and by a remainder that is fitted to higher cutoffs in small cells, changes it by +0.42 eV. The numerical error is about ±0.08 eV, mostly from the basis.", "The remaining notes are on the crystal's structure and ground state.", "Learned potentials relaxed some other structures of this formula and put them higher, and DFT didn't calculate them, so one may still be lower."]}, "run_times": {"this_property": ["G₀W₀@r²SCAN quasiparticle energies with their ground state, 4 runs (16 atoms): from 93 s (4 k-points, 606 bands, 100 eV screening cutoff) to 19 min (4 k-points, 1,218 bands, 165 eV screening cutoff) on 4 vCPUs (Intel Xeon), summing to 38 min.", "G₀W₀@r²SCAN quasiparticle energies with their ground state, 2 runs (16 atoms): 4.2 min (24 k-points, 606 bands, 100 eV screening cutoff) and 6.1 min (4 k-points, 2,321 bands, 260 eV screening cutoff) on 16 vCPUs (AMD EPYC).", "r²SCAN single point with band energies, 2 runs (16 atoms, 36 k-points): 14 s (bands at 2 k-points) and 30 s (bands at 11 k-points) on 4 vCPUs (Intel Xeon).", "r²SCAN+SOC single point with band energies (16 atoms, 36 k-points, with a search for the band edges): 2.1 min on 16 vCPUs (AMD EPYC).", "Together these used 5.9 vCPU-hours."]}}